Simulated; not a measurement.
{"fragment": "O2", "formula": "O2", "covered_by": "hfac*, 3 in the cell, or 1.9 a nm²", "abbreviations": {"hfac": "hexafluoroacetylacetonate, C5HO2F6"}, "face": "Ir(111)", "about": "Part of a network of reactions for the thermal atomic layer deposition of Ir on itself. The slab was cut from the crystal at rev-vdW-DF2's lattice (a = 3.859 Å), and is 11.1 Å thick, with its lowest 67% of atoms held. In rev-vdW-DF2's tests of this slab with Cl, CO and an adatom, a finer k-mesh than the energies' moved an energy of adsorption by up to 0.02 eV (1.0%), a wider cell (where the site was the same) by 0.05 eV (2.3%), and more held layers by 0.06 eV (2.9%), where the percentages are of those energies' mean size.", "method": "Plane-wave PAW DFT in our DFT code. rev-vdW-DF2 made the structures and vibrations, from starts that learned potentials proposed, and r²SCAN+rVV10, optB88-vdW and RPBE are single points on those structures. optB88-vdW is close kin to rev-vdW-DF2, so their agreement shows little. RPBE has no dispersion, so it binds large fragments too weakly, to the slab and to each other. A star marks what is adsorbed. Energies are electronic, with no zero-point energy unless they say so. PET-MAD ran with D3 dispersion. The slab is Ir150, with its lowest 100 atoms held, in a cell of 1.61 nm² by 30 Å, with a dipole correction. Its k-mesh is 2×2 shifted for structures and 3×3 shifted for energies, which are extrapolated from a Gaussian smearing of 0.2 eV. Each energy had a search for lower electronic states. rev-vdW-DF2's also tested for a magnet, and the other methods have spin only where it found one. In a bond or a structure the slab's atoms are marked (s) and the layer's (l), and z is from the slab's highest atom under the layer alone. Atoms count as bonded within 1.22 times the sum of their covalent radii plus 0.1 Å, and hollows of different stacking aren't told apart. Wavenumbers are with the slab held still, so by the reduced mass the stretch of a bond to one of its atoms is too low, by up to about half where that atom is much the lighter. The layer is held still too, so the stretch of a heavy atom's bond to one of its light atoms can be several times too low. The layer's copies are spectators, and whatever the equation names is added to them. Every structure has that same count, which stay whole on the slab but are arranged anew, and its energy is taken against the layer alone, as its own search arranged it, which needn't be the lowest way. What is added can squeeze the spectators into the rest of a small cell, which can cost more than on a wide face at this coverage. Only a metal atom that is added, bare or in a complex, may bond to spectators, and not if one of its ligands is their like. Any other bond to one counts as another species, and so as another step. Whether such a layer would form, or last at a process's temperature, isn't tested here.", "the_layer_alone_in_rev-vdW-DF2": {"copies_by_their_bonds": {"C to 1 Ir (×2); O to 1 Ir (×2)": 3}}, "known_errors": ["Against 9 binding energies of H, O and small molecules on Ru, Rh and Ir, derived from measurements, the mean absolute error was 0.33 eV (29% of the mean size) in rev-vdW-DF2, 0.49 (43%) in r²SCAN+rVV10, 0.33 (29%) in optB88-vdW and 0.29 (25%) in RPBE. In rev-vdW-DF2, all of them were too strong. RPBE's error is mostly that of NH₃ and two alkanes, which it binds too weakly or not at all. In rev-vdW-DF2, 7 differences between them of over 0.2 eV (0.61 on average) were 25% off, and 100% had the right sign. So rev-vdW-DF2 missed our pass mark (0.2 eV and 25%, with differences under 50% off and 85% right in sign). Trends between faces are barely tested. No measured case had a halogen, a precursor or a large ligand, or was on Mo or a compound.", "That check is of clean faces. Among spectators only two values were checked, water's binding among O on Ru and CO's barrier to burning among O on Rh (with 0.44 of a layer, against the measured 0.5), and the mean absolute error was 0.18 eV (20% of the mean size) in rev-vdW-DF2, 0.33 (37%) in r²SCAN+rVV10, 0.18 (21%) in optB88-vdW and 0.27 (30%) in RPBE. These are too few for a pass.", "A lower arrangement may exist. A fragment that is no step's reactant has seldom had such a start.", "Of 161 random states and tops on covered faces, a search twice as long from another seed found one lower by over 0.1 eV for 29 (18%), by 1.12 eV at most, and only a higher one for 25. It found one for 1 of the 2 that had none.", "In 14 random cases with no spin in the narrower cells, VASP's r²SCAN+rVV10 gave the saddles' heights over their two ends within 0.008 eV of this program's on average (1.0% of their mean size), and 0.04 eV at worst."], "search": "The learned potential PET-MAD relaxed 56 starts, and then 32 changes to the lowest. The starts brought the free molecule down onto the layer or into a hole in it, or took its poses from the clean face, so a lower form may lie behind a barrier. Another learned potential relaxed the lowest again. DFT relaxed 4 of the proposed structures.", "reaction": "O2(g) → O2*", "its_energy_eV": {"covered": {"rev-vdW-DF2": -1.38, "r²SCAN+rVV10": -1.36, "optB88-vdW": -1.41, "RPBE": -0.52, "range": "0.89 eV, 76% of their mean size (0.05 eV without RPBE)", "signs": "agree"}, "clean": {"rev-vdW-DF2": -1.59, "r²SCAN+rVV10": -1.55, "optB88-vdW": -1.61, "RPBE": -0.87}}, "rise_from_the_clean_face_eV": {"rev-vdW-DF2": 0.21, "r²SCAN+rVV10": 0.18, "optB88-vdW": 0.19, "RPBE": 0.34, "range": "0.16 eV, 70% of their mean size (0.03 eV without RPBE)", "signs": "agree"}, "in_rev-vdW-DF2": {"bonded": "O to 1 Ir; O to 2 Ir", "bonded_on_the_clean_face": "O to 1 Ir (×2)", "bonds_to_the_slab_Å": {"O1–Ir(s)": [1.98], "O2–Ir(s)": [2.15, 2.16]}, "own_bonds_Å": {"O1–O2": 1.46}, "bader_charge_e": -0.74, "bader_charges_e": {"O1": -0.35, "O2": -0.39}, "work_function_eV": {"the_layer_alone": 6.14, "with_it": 6.17}, "wavenumbers_cm-1": "152 242 289 377 501 635", "to_the_nearest_spectators_Å": ["O1–F(l) 2.78", "O2–F(l) 3.34", "O2–F(l) 3.40"], "structure_Å": "O1 0.00 0.00 1.82; O2 0.02 1.44 1.59; Ir(s) 0.01 -0.68 -0.04; Ir(s) -1.33 1.75 -0.07; Ir(s) 1.37 1.74 -0.06; F(l) -0.25 -2.49 3.03; F(l) -2.72 2.76 2.96; F(l) 2.99 2.37 2.97"}, "notes": ["Some of the clean face's values are from a cell of another width."], "run_times": ["a search for a fragment's layers with the learned potential PET-MAD (234 atoms): 5,997 s on 16 vCPUs (AMD EPYC).", "anneals by molecular dynamics, and relaxations with a learned potential, and not DFT (192 atoms): 169 s on one shared H100.", "relaxations with a learned potential, and not DFT, 2 runs (192 to 194 atoms): 1 to 3 s each on one shared H100.", "rev-vdW-DF2 relaxation of a slab in our DFT code, 8 runs (192 to 194 atoms): 476 to 1,638 s each on 16 vCPUs (AMD EPYC).", "a run of our DFT code that needed more memory, 4 runs (192 to 194 atoms): 281 to 481 s each on 16 vCPUs (AMD EPYC).", "a run of our DFT code that needed more memory (192 atoms): 1,212 s on 32 vCPUs (AMD EPYC).", "rev-vdW-DF2 single point on a slab in our DFT code, with a search for lower electronic states (192 atoms): 1,584 s on 60 vCPUs (Intel Xeon).", "a search for a fragment's poses with the learned potential PET-MAD (152 atoms): 382 s on 16 vCPUs (Intel Xeon).", "a search for a fragment's poses among spectators with the learned potential PET-MAD (194 atoms): 685 s on 16 vCPUs (AMD EPYC).", "rev-vdW-DF2 single point on a slab in our DFT code, with a search for lower electronic states, 3 runs (192 to 194 atoms): 947 to 1,224 s each on 32 vCPUs (AMD EPYC).", "r²SCAN+rVV10 single point on a slab in our DFT code, with a search for lower electronic states, 2 runs (192 to 194 atoms): 885 to 1,039 s each on 16 vCPUs (AMD EPYC).", "optB88-vdW single point on a slab in our DFT code, with a search for lower electronic states, 2 runs (192 to 194 atoms): 357 to 404 s each on 16 vCPUs (AMD EPYC).", "RPBE single point on a slab in our DFT code, with a search for lower electronic states, 2 runs (192 to 194 atoms): 304 to 432 s each on 16 vCPUs (AMD EPYC, Intel Xeon).", "rev-vdW-DF2 single point on a slab in our DFT code, with a search for lower electronic states (192 atoms): 203 s on 16 vCPUs (AMD EPYC).", "rev-vdW-DF2 force constants of an adsorbate by finite differences in our DFT code (194 atoms): 915 s on 16 vCPUs (AMD EPYC)."]}